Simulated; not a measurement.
{"formula": "Sm2CoGe2", "space_group": "C2/m", "property": "altermagnetism and spin splitting", "method": {"name": "r²SCAN", "program": "our DFT code", "known_error": "Its classing of a given order agreed with a second analysis for all 137 antiferromagnets in our tests, so it is as sure as the calculated order and structure."}, "notes": ["In the calculated order, spins are opposed in half of the Co–Co pairs at 3.19 Å and in all at 4.26 Å. The real crystal's pattern can be another.", "The class leaves out the moments of the 4f electrons that are held in the core, and so holds only while those have no order of their own.", "The remaining notes are on the crystal's structure and ground state.", "Sm is calculated as trivalent, with its 4f electrons held in the core, so their moment and levels are left out. Its PAW file is pslibrary's, regenerated with an added f projector that was set by agreement with VASP.", "r²SCAN puts the magnetic metals Cr, Fe and Co too low in energy beside many of their compounds, so one that has been made can seem unstable, most of all where that element is among its competing phases.", "A non-collinear magnetic order, of which none was calculated, may be lower.", "r²SCAN can give a metal moments that are too large, or that the real one lacks, and can choose the wrong order."], "caution": "The crystal's structure or ground state is in some doubt; see the notes after the results.", "structure": {"cell": {"a": 10.837, "b": 4.26, "c": 10.399, "beta": 119.21}, "sites": [["Sm", "4i", 0.0039, 0, 0.3315], ["Sm", "4i", 0.1851, 0, 0.1002], ["Co", "4i", 0.2767, 0, 0.6248], ["Ge", "4i", 0.3406, 0, 0.4283], ["Ge", "4i", 0.4942, 0, 0.13]], "relaxed_in": "r²SCAN", "starting_structure": "a calculated one from the Materials Project"}, "values": {"is_altermagnet_without_4f_moments": false, "largest_spin_moment_within_a_sphere_without_4f_moments_μB": 1.4}, "ground_state": {"method": "r²SCAN", "program": "our DFT code", "energy_above_hull_meV_per_atom": 38, "magnetic_order_without_4f_moments": "antiferromagnetic"}, "notes_on_the_results": {"notes": ["It isn't an altermagnet, since a translation takes one spin's atoms to the other's, which makes the two spins' bands the same at every k-point. None of the orders that were searched is one.", "The remaining notes are on the crystal's structure and ground state.", "In its magnetic order, a distortion shifts atoms by up to 0.04 Å, which is averaged out in the structure that is given."]}}